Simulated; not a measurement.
{"title": "Selective deposition: binding and first reactions of SiPh(OMe)₃ [trimethoxy(phenyl)silane] on bare W(110)", "notation": "A star marks what is bound to the surface. Ph is phenyl and OMe is methoxo.", "series": [{"series": "Selective deposition: SiPh(OMe)₃ [trimethoxy(phenyl)silane] on each surface", "what_changes": "the surface"}, {"series": "Selective deposition: each inhibitor on bare W(110)", "what_changes": "the inhibitor"}], "method": {"slab": "The slab was cut from the bulk crystal, with 4 atomic layers. The lowest 2 are held at the bulk's places. For this record DFT relaxed all but the 32 held atoms of the slab's 64 (W₆₄), in a periodic cell of 10.95 by 10.95 Å at 109° (1.13 nm²) that is 30 Å high.", "dft": "Plane-wave PAW DFT, with a cutoff of 540 eV (around which the plane waves fade out), a 3×3 mesh of k-points centred on Γ, Gaussian smearing of 0.2 eV and a dipole correction. Each gas is one molecule in a box, at the same cutoff. Structures were converged on r²SCAN+rVV10's own forces, to 0.03 eV/Å unless a doubt says otherwise, by our optimiser, in which a learned potential only chooses the next point. Each energy is then a single point with a search for lower electronic states, magnetic ones included. The values in optB88-vdW, rev-vdW-DF2 and RPBE are such single points on r²SCAN+rVV10's structures, and not those methods' own minima or saddles. RPBE has no dispersion term, so can put a state that dispersion binds, as it does a large adsorbed molecule, far too high.", "search_for_poses": "Poses of the whole molecule were proposed by the learned potential PET-MAD-S 1.6.0 and another learned potential, from 240 starts and by brief heating. DFT relaxed 6 of the lowest. The bound state is the lowest that stayed whole, of those and of the reactions' own starts, and a lower one may exist.", "search_for_reactions": "The sorts of reaction were chosen by rule, from the molecule's groups and the face's sites. Each was searched with the potential PET-MAD (PET-MAD-S 1.6, learned from r²SCAN without spin), with D3(BJ) added, from many docked starts at a few sites of each kind and from the lowest poses, by climbing from half-made bonds and by driving them. DFT followed the likeliest paths of the likeliest sorts, going by their tops and by how firmly their products are held. A product is its own path's, and a lower one may lie at another site. A saddle has a negative curvature in DFT, and was followed down on both sides. No barrier was searched for between the gas, the bound state and a path's own start. A lower path, or another reaction altogether, may exist.", "warnings": "The optimiser's points go through the program's interface for dynamics, which can warn of a trajectory's energy whenever the search jumps to an unrelated structure. A real change of electronic state at a given structure shows against its single point, and is then listed as a doubt.", "states": "All of these are r²SCAN+rVV10's, unless a key names another method. An atom's number is its place in the cell, and a bonded neighbour is any atom within about 1.3 times the sum of the covalent radii, which at a saddle can be a mere contact. Energies count from the surface before the step, with any arriving gas far away. An imaginary wavenumber is from DFT's curvature along a direction that the optimiser's model gave, so its size is a lower limit. Where a molecule has no bound empty level, its LUMO is a state of its box. A d band's centre is taken from 10 eV below the Fermi level to 5 eV above. The dipole is the whole cell's, and is positive where its positive end is on top. Positions are those of the molecule and the atoms that hold it, with the vacuum along +z."}, "known_errors": ["This method's transition states missed our check against measurements: r²SCAN+rVV10 put 18 of 19, mostly of small molecules on silicon and metals, lower against the gas than experiments do, and was off by 0.38 eV on average (76% of their mean size, or 3.7 decades in a rate at 250 °C), and rev-vdW-DF2 by 0.30 eV (59%). A second check judged r²SCAN+rVV10's mean errors by pass marks that we fixed beforehand. Its measurements are mostly of small molecules, and its desorptions mostly of weakly bound ones, near 200 K. The 55 free-energy barriers to desorption from metals were 22% off, mostly too high, which passes, but is no better than guessing one value for all (rev-vdW-DF2 was 30% off, mostly too low, and misses). Without Au and Ag r²SCAN+rVV10's error is 32%, which would miss. The 31 on bare oxides and graphite were 18% off, which passes (rev-vdW-DF2 was 29% off, and misses). The 20 prefactors of desorption were 1.5 decades off, mostly too high, which only just passes, but is no better than guessing one value for all. The 16 free-energy barriers to a first reaction on metals were 26% off, mostly too low, which misses (rev-vdW-DF2 was 26% off, mostly too low, and misses). The 14 free-energy barriers to a layer's decomposition on metals were 51% off, mostly too high, which misses, and is no better than guessing one value for all (rev-vdW-DF2 was 50% off, and misses). The worst was four times too high, in a perfect layer that left its fragments no free site, and 3 more layers gave no value. The 10 chances that a precursor reacts at a collision were 4.2 decades off, too high in 8, which misses, and is no better than guessing one value for all (rev-vdW-DF2 was 4.0 decades off, too high in 8, and misses). About half of those references are our estimates from the dose that saturates a face, whereas the calculation is for its best site. The 12 chances that H₂ or CH₄ reacts at a collision with a metal were 1.6 decades off, too high in 12, which passes (rev-vdW-DF2 was 1.0 decades off, too high in 10, and passes). The 43 full layers' densities were 27% off, which misses. On metals the outcome was right for 42 of 43 molecules that react on heating, and 18 of 27 that leave whole, which misses. Another 5 of its slowest cases hadn't ended. No rate was checked for a precursor of Mo, Ru or Hf, on a native oxide, or for any precursor on a layer.", "In r²SCAN+rVV10, 39 bound states moved by 0.02 eV on average (1% of the binding), and by 0.2 eV at most. The tops of 34 fastest reactions moved by 0.11 eV (11% of the barrier): four were lower by 0.1 to 0.5 eV, and three were higher, the worst by 0.8 and 1.2 eV. Once a slower reaction's top fell by 0.5 eV, which made it the fastest. Both searches share their potentials and their rules for sites, so they can miss the same path.", "Outside the rates, energies are electronic ones, extrapolated to no smearing, with no zero-point, thermal or entropy terms and no spin–orbit coupling. They hold for this slab and coverage, and the slab's size wasn't varied for this case.", "The face is one ideal slab, without steps, defects or impurities other than any that its description names, and it carries one such molecule in each cell.", "These are calculated steps on ideal slabs, and no forecast of whether or where a film grows, even where the methods agree. A rule that we built on such steps called 22 of 50 published cases of selective deposition rightly (44%), where always saying “no selectivity” gets 25."], "doubts": ["Some of these results are doubtful; see the notes after them."], "binding": {"value": {"quantity": "adsorption energy, which is negative where it binds. With its sign turned it's the barrier to desorption, if none lies in the way of adsorption", "eV": {"r²SCAN+rVV10": -4.71, "optB88-vdW": -3.76, "rev-vdW-DF2": -4.04, "RPBE": -1.18}, "agreement": "The slab's 3 methods with dispersion agree on the sign, and span 0.95 eV, or 20% of r²SCAN+rVV10's value. RPBE, without dispersion, has the same sign as r²SCAN+rVV10."}, "relaxed_poses_above_the_lowest_in_r²SCAN+rVV10_eV": "0.00, 0.24 (it reacted), 0.46, 0.49, 0.53, 0.58. These are the relaxations' own energies, before any search for a lower magnetic state.", "held_by": "10 bonds between its C and the face's W, 2 bonds between its O and the face's W and 1 bond between its Si and the face's W", "shortest_distances_Å": {"its C to the face's W": 2.18, "its O to the face's W": 2.26, "its Si to the face's W": 3.11}, "its_most_stretched_bond": "C–C, by 6%", "states": {"the surface alone": {"bonded_neighbours_Å": {"W57": "10 W at 2.68 to 3.16", "W61": "10 W at 2.68 to 3.16"}, "bader_charges_e": {"W57": -0.06, "W61": -0.06}, "work_function_eV": 4.99, "d_band_centres_from_the_fermi_level_eV": {"W57": -0.2, "W61": -0.2}, "dipole_e_Å": 0.06}, "the free molecule": {"bonded_neighbours_Å": {"Si65": "O83 1.63, O88 1.63, O78 1.64, C71 1.85", "C67": "H73 1.08, C66 1.39, C68 1.39", "C71": "C66 1.40, C70 1.40, Si65 1.85"}, "bader_charges_e": {"Si65": 3.23, "C67": -0.01, "C71": -0.73}, "homo_lumo_gap_eV": {"r²SCAN+rVV10": 5.14}}, "the bound molecule": {"bonded_neighbours_Å": {"W57": "C67 2.18, C66 2.47, C68 2.59, 10 W at 2.72 to 3.18", "W61": "C71 2.18, C66 2.57, C70 2.58, 10 W at 2.74 to 3.21, Si65 3.11", "Si65": "O78 1.64, O88 1.67, O83 1.67, C71 1.80, W61 3.11", "C67": "H73 1.08, C66 1.44, C68 1.47, W57 2.18", "C71": "C70 1.47, C66 1.47, Si65 1.80, W61 2.18"}, "bader_charges_e": {"W57": 0.34, "W61": 0.33, "Si65": 3.21, "C67": -0.21, "C71": -1.06, "sum over the atoms from the gas": -1.48}, "work_function_eV": 3.16, "dipole_e_Å": 1.2}}, "vibrations": {"method": "r²SCAN+rVV10, harmonic, with imaginary wavenumbers written as negative", "moving_atoms": "C9H14O3Si", "zero_point_energy_less_the_reactants_eV": -0.09, "wavenumbers_per_cm": [3151, 3150, 3134, 3125, 3097, 3085, 3079, 3055, 3033, 3026, 2997, 2992, 2990, 2843, 1498, 1497, 1487, 1483, 1479, 1467, 1461, 1447, 1444, 1397, 1351, 1338, 1317, 1258, 1230, 1204, 1199, 1195, 1182, 1172, 1171, 1110, 1101, 1075, 1074, 1023, 1017, 981, 962, 936, 898, 875, 857, 779, 745, 722, 695, 674, 645, 608, 557, 556, 533, 493, 465, 348, 328, 309, 280, 264, 255, 253, 241, 230, 205, 187, 169, 148, 137, 127, 110, 105, 89, 80, 69, 59, 52]}, "positions_Å": "W49 3.69 5.15 12.73; W57 -1.83 5.15 12.72; W58 -2.77 7.77 12.65; W61 0.94 5.14 12.75; W62 0.01 7.75 12.72; W64 1.85 2.55 12.73; Si65 2.18 4.28 15.47; C66 -0.57 4.67 14.78; C67 -1.75 5.48 14.87; C68 -1.58 6.91 14.60; C69 -0.29 7.56 14.88; C70 0.88 6.72 14.79; C71 0.77 5.25 14.92; H72 -0.66 3.63 15.11; H73 -2.61 5.13 15.44; H74 -2.46 7.53 14.88; H75 -0.25 8.48 15.44; H76 1.82 7.16 15.12; C77 1.26 4.25 18.00; O78 2.36 4.21 17.10; H79 0.51 4.98 17.67; H80 0.78 3.27 18.08; H81 1.63 4.54 18.98; C82 2.13 1.53 15.82; O83 1.99 2.69 14.98; H84 2.25 1.85 16.86; H85 3.01 0.98 15.49; H86 1.24 0.92 15.69; C87 4.73 5.31 15.83; O88 3.62 4.96 14.98; H89 4.98 6.35 15.63; H90 4.45 5.16 16.87; H91 5.57 4.66 15.56"}, "reactions": [{"sort": "scission of one of its C–H bonds", "equation": "SiPh(OMe)₃ → C₉H₁₃O₃Si* + H*, by C–H scission", "reacting_bonds": {"where_the_path's_search_began": "at a C bonded to two C and one H, over one W atom", "bonds_to_break": ["C68–H74"], "pairs_that_the_search_drew_together": ["H74–W58", "C68–W58"]}, "outcome": "One saddle was found on the path.", "doubts": ["Some of these results are doubtful; see the notes after them."], "values": [{"quantity": "barrier, from the bound molecule to the highest saddle", "eV": {"r²SCAN+rVV10": 0.94, "optB88-vdW": 0.91, "rev-vdW-DF2": 0.87, "RPBE": 0.91}, "agreement": "The slab's 3 methods with dispersion span 0.07 eV, or 7% of r²SCAN+rVV10's value."}, {"quantity": "energy of the highest saddle, from the reactants apart", "eV": {"r²SCAN+rVV10": -3.77, "optB88-vdW": -2.85, "rev-vdW-DF2": -3.17, "RPBE": -0.28}, "agreement": "The slab's 3 methods with dispersion agree on the sign, and span 0.92 eV, or 24% of r²SCAN+rVV10's value. RPBE, without dispersion, has the same sign as r²SCAN+rVV10."}, {"quantity": "reaction energy with all the products on the surface, from the reactants apart", "eV": {"r²SCAN+rVV10": -4.86, "optB88-vdW": -3.85, "rev-vdW-DF2": -4.15, "RPBE": -1.25}, "agreement": "The slab's 3 methods with dispersion agree on the sign, and span 1.01 eV, or 21% of r²SCAN+rVV10's value. RPBE, without dispersion, has the same sign as r²SCAN+rVV10."}], "states": [{"state": "the path's start", "is": "a minimum", "energy_eV": -4.71, "lengths_Å": {"C68–H74": 1.11, "H74–W58": 2.27, "C68–W58": 2.45}, "bonded_neighbours_Å": {"W58": "C68 2.45, 10 W at 2.68 to 3.16", "C68": "H74 1.11, C69 1.47, C67 1.47, W58 2.45, W62 2.59, W57 2.60", "H74": "C68 1.11"}, "bader_charges_e": {"W58": 0.11, "C68": -0.3, "H74": 0.01, "sum over the atoms from the gas": -1.48}, "work_function_eV": 3.16, "dipole_e_Å": 1.2, "other_bonds_since_the_reactants": "W49–O88, W57–C66, W57–C67, W57–C68, W61–Si65, W61–C66, W61–C70, W61–C71 and 4 more formed"}, {"state": "the saddle", "is": "a saddle", "energy_eV": -3.77, "lengths_Å": {"C68–H74": 1.7, "H74–W58": 1.81, "C68–W58": 2.17}, "imaginary_wavenumber_per_cm": 1082, "bonded_neighbours_Å": {"W58": "H74 1.81, C68 2.17, 10 W at 2.65 to 3.23", "C68": "C67 1.47, C69 1.48, W58 2.17, W57 2.44, W62 2.48", "H74": "W58 1.81"}, "bader_charges_e": {"W58": 0.35, "C68": -0.47, "H74": -0.17, "sum over the atoms from the gas": -1.76}, "work_function_eV": 3.25, "dipole_e_Å": 1.14, "other_bonds_since_the_reactants": "W49–O88, W57–C66, W57–C67, W57–C68, W61–Si65, W61–C66, W61–C70, W61–C71 and 4 more formed"}, {"state": "the path's end", "is": "a minimum", "energy_eV": -4.86, "lengths_Å": {"C68–H74": 2.72, "H74–W58": 2.03, "C68–W58": 2.13}, "bonded_neighbours_Å": {"W58": "H74 2.03, C68 2.13, 10 W at 2.67 to 3.25", "C68": "C69 1.47, C67 1.48, W58 2.13, W62 2.46, W57 2.53", "H74": "W54 1.90, W58 2.03, W53 2.05"}, "bader_charges_e": {"W58": 0.5, "C68": -0.53, "H74": -0.49, "sum over the atoms from the gas": -2.17}, "work_function_eV": 3.31, "dipole_e_Å": 1.1, "other_bonds_since_the_reactants": "W49–O88, W53–H74, W54–H74, W57–C66, W57–C67, W57–C68, W61–Si65, W61–C66 and 6 more formed"}], "positions_Å": {"the saddle": "W49 3.67 5.16 12.74; W57 -1.83 5.14 12.67; W58 -2.80 7.78 12.72; W61 0.94 5.14 12.75; W62 0.01 7.74 12.69; W64 1.84 2.56 12.74; Si65 2.09 4.30 15.46; C66 -0.66 4.70 14.81; C67 -1.84 5.52 14.80; C68 -1.64 6.91 14.34; C69 -0.41 7.58 14.81; C70 0.77 6.76 14.84; C71 0.68 5.30 14.93; H72 -0.76 3.67 15.17; H73 -2.73 5.24 15.36; H74 -3.20 7.59 14.48; H75 -0.46 8.51 15.37; H76 1.69 7.21 15.22; C77 1.80 5.19 17.98; O78 2.21 4.16 17.09; H79 1.74 4.77 18.98; H80 2.52 6.02 17.98; H81 0.82 5.59 17.70; C82 2.07 1.55 15.85; O83 1.95 2.71 14.99; H84 1.99 1.87 16.89; H85 3.03 1.08 15.65; H86 1.26 0.87 15.58; C87 4.67 5.25 15.85; O88 3.54 5.01 14.99; H89 4.98 6.28 15.70; H90 4.39 5.05 16.88; H91 5.48 4.58 15.54", "the path's end": "W49 3.68 5.15 12.73; W53 -4.54 5.14 12.63; W54 -5.47 7.76 12.65; W57 -1.80 5.13 12.67; W58 -2.77 7.80 12.78; W61 0.95 5.14 12.74; W62 0.01 7.74 12.68; W64 1.85 2.55 12.74; Si65 2.11 4.30 15.46; C66 -0.63 4.74 14.84; C67 -1.79 5.59 14.80; C68 -1.61 6.99 14.38; C69 -0.34 7.61 14.81; C70 0.84 6.77 14.81; C71 0.72 5.31 14.92; H72 -0.76 3.72 15.21; H73 -2.70 5.29 15.31; H74 -4.25 6.83 13.77; H75 -0.32 8.56 15.32; H76 1.77 7.21 15.17; C77 1.81 5.18 17.98; O78 2.23 4.15 17.09; H79 1.74 4.75 18.98; H80 2.53 6.00 18.00; H81 0.84 5.58 17.69; C82 2.06 1.55 15.85; O83 1.96 2.71 14.98; H84 2.01 1.87 16.88; H85 3.02 1.06 15.64; H86 1.24 0.88 15.59; C87 4.67 5.28 15.85; O88 3.56 4.99 14.98; H89 4.92 6.33 15.74; H90 4.40 5.03 16.88; H91 5.52 4.66 15.52"}, "notes_on_the_results": {"doubts": ["In the saddle the molecule comes within 2.8 Å of its periodic image, so the values are those of a crowded layer."]}}, {"sort": "scission of its Si–OMe bond", "equation": "SiPh(OMe)₃ → SiPh(OMe)₂* + OMe*", "reacting_bonds": {"where_the_path's_search_began": "with only the ligand brought to a W atom bonded to ten W", "bonds_to_break": ["Si65–O88"], "pairs_that_the_search_drew_together": ["O88–W63"]}, "outcome": "Two saddles were found on the path. The product has a lower form, which a learned potential found and DFT relaxed, and the way to it wasn't calculated. The reaction energy is that form's.", "doubts": ["Some of these results are doubtful; see the notes after them."], "values": [{"quantity": "barrier, from the bound molecule to the highest saddle", "eV": {"r²SCAN+rVV10": 0.61, "optB88-vdW": 0.65, "rev-vdW-DF2": 0.59, "RPBE": 0.72}, "agreement": "The slab's 3 methods with dispersion span 0.06 eV, or 10% of r²SCAN+rVV10's value."}, {"quantity": "energy of the highest saddle, from the reactants apart", "eV": {"r²SCAN+rVV10": -4.1, "optB88-vdW": -3.11, "rev-vdW-DF2": -3.45, "RPBE": -0.46}, "agreement": "The slab's 3 methods with dispersion agree on the sign, and span 0.99 eV, or 24% of r²SCAN+rVV10's value. RPBE, without dispersion, has the same sign as r²SCAN+rVV10."}, {"quantity": "reaction energy with all the products on the surface, from the reactants apart", "eV": {"r²SCAN+rVV10": -4.97, "optB88-vdW": -3.96, "rev-vdW-DF2": -4.31, "RPBE": -1.35}, "agreement": "The slab's 3 methods with dispersion agree on the sign, and span 1.01 eV, or 20% of r²SCAN+rVV10's value. RPBE, without dispersion, has the same sign as r²SCAN+rVV10."}], "notes": ["Where two minima follow each other on the path, the saddle between them wasn't located. They can differ in conformation or in bonding.", "In the potential, 2 of the 31 paths that were found reached the product with no saddle."], "states": [{"state": "saddle 2", "is": "a saddle", "energy_eV": -4.1, "lengths_Å": {"Si65–O88": 2.69, "O88–W63": 2.17}, "imaginary_wavenumber_per_cm": 150, "bonded_neighbours_Å": {"W63": "O88 2.17, 10 W at 2.69 to 3.21, Si65 2.81", "Si65": "O78 1.65, O83 1.71, C71 1.86, W64 2.59, W63 2.81, W52 2.82", "O88": "C87 1.43, W51 2.15, W63 2.17"}, "bader_charges_e": {"W63": 0.28, "Si65": 2.14, "O88": -1.23, "sum over the atoms from the gas": -2.1}, "work_function_eV": 3.31, "dipole_e_Å": 1.1, "other_bonds_since_the_reactants": "W49–C66, W51–O88, W52–Si65, W52–C66, W52–C70, W52–C71, W53–C67, W53–C68 and 5 more formed"}, {"state": "the settled product", "bonded_neighbours_Å": {"W63": "O88 2.28, Si65 2.56, 10 W at 2.74 to 3.20", "Si65": "O78 1.66, O83 1.75, C71 1.88, W63 2.56, W64 2.75, W52 2.84", "O88": "C87 1.44, W62 2.09, W58 2.18, W63 2.28"}, "bader_charges_e": {"W63": 0.21, "Si65": 2.01, "O88": -1.24}, "work_function_eV": 3.48, "dipole_e_Å": 1.0}], "notes_on_the_results": {"doubts": ["In saddle 2 the molecule comes within 3.0 Å of its periodic image, so the values are those of a crowded layer."]}}], "rates": {"about": "Rates are by transition-state theory, from each named method's energies on r²SCAN+rVV10's structures, with a value for each temperature. The spread is the range of the methods' logarithms. rev-vdW-DF2 and optB88-vdW are close kin, so their agreement shows little. Gases are ideal, with their translation, rigid rotation, symmetry number and spin. Calculated vibrations are r²SCAN+rVV10's harmonic ones, of the whole molecule and of the surface's light atoms that it engages. A small imaginary one counts as real, and any under 50 cm⁻¹ is raised to that. Estimated vibrations come from a rule of ours, which turns a gas's rigid motions into soft vibrations and is fitted to calculated ones, so their prefactors are only typical ones. On 919 calculated states, most of them outside that fit, it misses the free energy's thermal part by 12% on average (about 13-fold in a rate at 280 °C), and by far more with bulky ligands, so it's shifted to match a like calculated state where there is one. Every site is taken to cover 0.2 nm², to match the calculated one, to ignore its neighbours and to trap each molecule that strikes it while it's empty. Desorption follows from that by detailed balance. “At once” marks a constant over kT/h, about 10¹³ s⁻¹, where this theory fails and no spread is given. A reaction's rate is how fast an unreacted site is converted for good, if that were its only reaction. A product can fall back until its by-product leaves, or until a further step uses it up, which is assumed to take a second. Only the time that a site spends unreacted is counted, so a rate can exceed that step's. An H atom that splits off an arriving molecule on a metal is assumed not to return. The rate includes the wait for a molecule, so it can't exceed the collisions, and methods that all reach that limit may still differ on the barrier. Tunnelling, other conformers and a weakly bound molecule's free gliding are left out, so the spread isn't the whole error. These are single steps on an ideal face, and not rates of growth.", "celsius": [150, 250, 350, 450], "gas_pressure_Pa": 10, "log10_collisions_with_a_site_per_second": [4.3, 4.2, 4.2, 4.1], "the_whole_molecule": {"vibrations": "calculated", "entropy_of_adsorption_J_per_mol_K_at_250_C_and_1_bar": -266, "desorption": {"log10_prefactor_per_second_at_250_C": 21.9, "arrhenius_activation_energy_eV_at_250_C": {"r²SCAN+rVV10": 4.75, "rev-vdW-DF2": 4.08, "optB88-vdW": 3.8}, "log10_rate_constant_per_second": {"r²SCAN+rVV10": [-34.7, -23.9, -16.6, -11.3], "rev-vdW-DF2": [-26.7, -17.4, -11.1, -6.6], "optB88-vdW": [-23.4, -14.7, -8.9, -4.7], "spread": [11.3, 9.2, 7.7, 6.6]}}, "log10_share_of_sites_taken_if_it_did_not_react": {"r²SCAN+rVV10": [0.0, 0.0, 0.0, 0.0], "rev-vdW-DF2": [0.0, 0.0, 0.0, 0.0], "optB88-vdW": [0.0, 0.0, 0.0, 0.0], "spread": [0.0, 0.0, 0.0, 0.0]}}, "reactions": [{"equation": "SiPh(OMe)₃ → C₉H₁₃O₃Si* + H*, by C–H scission", "note": "By r²SCAN+rVV10 at 150 °C its H could return within a second, so its rate holds only if that H is carried off.", "vibrations": "calculated and estimated", "over_its_transition_state_from_the_bound_molecule": {"log10_prefactor_per_second_at_250_C": 13.3, "arrhenius_activation_energy_eV_at_250_C": {"r²SCAN+rVV10": 0.85, "rev-vdW-DF2": 0.77, "optB88-vdW": 0.81}, "log10_rate_constant_per_second": {"r²SCAN+rVV10": [3.2, 5.2, 6.5, 7.4], "rev-vdW-DF2": [4.1, 5.9, 7.1, 7.9], "optB88-vdW": [3.7, 5.5, 6.8, 7.7], "spread": [0.9, 0.7, 0.6, 0.5]}}, "log10_reverse_rate_constant_per_second": {"r²SCAN+rVV10": [1.1, 3.5, 5.2, 6.4], "rev-vdW-DF2": [2.5, 4.6, 6.1, 7.2], "optB88-vdW": [2.2, 4.4, 6.0, 7.0], "spread": [1.4, 1.1, 0.9, 0.8]}, "log10_chance_that_a_colliding_molecule_reacts_before_it_leaves": {"r²SCAN+rVV10": [0.0, 0.0, 0.0, 0.0], "rev-vdW-DF2": [0.0, 0.0, 0.0, 0.0], "optB88-vdW": [0.0, 0.0, 0.0, 0.0], "spread": [0.0, 0.0, 0.0, 0.0]}, "log10_rate_per_site_per_second_if_it_were_the_only_reaction": {"r²SCAN+rVV10": [3.2, 4.2, 4.2, 4.1], "rev-vdW-DF2": [3.9, 4.2, 4.2, 4.1], "optB88-vdW": [3.6, 4.2, 4.2, 4.1], "spread": [0.7, 0.0, 0.0, 0.0]}}, {"equation": "SiPh(OMe)₃ → SiPh(OMe)₂* + OMe*", "note": "By r²SCAN+rVV10 at 150 °C its product mostly falls back, so its rate rests on the assumed further step, and would be higher if that is quicker, as when its parts move apart on the metal or one of them desorbs.", "vibrations": "calculated", "over_its_transition_state_from_the_bound_molecule": {"log10_prefactor_per_second_at_250_C": 13.3, "log10_rate_constant_per_second": {"r²SCAN+rVV10": [6.6, 7.9, 8.7, 9.4], "rev-vdW-DF2": [6.8, 8.1, 8.9, 9.5], "optB88-vdW": [6.1, 7.5, 8.4, 9.1], "spread": [0.7, 0.6, 0.5, 0.4]}}, "log10_rate_per_site_per_second_if_it_were_the_only_reaction": {"r²SCAN+rVV10": [2.8, 2.2, 1.8, 1.5], "rev-vdW-DF2": [3.0, 2.3, 1.9, 1.5], "optB88-vdW": [2.2, 1.7, 1.3, 1.1], "spread": [0.8, 0.6, 0.6, 0.4]}}]}, "notes_on_the_results": {"doubts": ["The bound molecule comes within 2.8 Å of its periodic image, so its energy includes that contact."]}, "run_times": ["placing of the adsorbate's starts, by geometry alone: 5 s on 4 vCPUs (Intel Xeon).", "relaxations with a learned potential, and not DFT, 2 runs (91 atoms): 1 to 35 s each on one shared H100.", "anneals by molecular dynamics, and relaxations with a learned potential, and not DFT, 3 runs (91 atoms): 21 to 39 s each on one shared H100.", "search for poses with the learned potential PET-MAD-S 1.6.0 and D3 (91 atoms): 956 s on 16 vCPUs (AMD EPYC).", "r²SCAN+rVV10 relaxation, with the learned potential PET-MAD choosing the steps, 8 runs (64 to 91 atoms): 113 to 640 s each on 16 vCPUs (AMD EPYC, Intel Xeon).", "r²SCAN+rVV10 single point, with a search for lower electronic states, 12 runs (64 to 91 atoms): 609 to 2,691 s each on 16 vCPUs (AMD EPYC, Intel Xeon).", "r²SCAN+rVV10 relaxation of a molecule in the DFT code, with the learned potential PET-MAD choosing the steps (27 atoms): 62 s on 16 vCPUs (AMD EPYC).", "r²SCAN+rVV10 single point of a molecule in the DFT code, with a search for lower electronic states (27 atoms): 47 s on 16 vCPUs (AMD EPYC).", "search for the step's paths with the learned potential PET-MAD and D3(BJ), 2 runs (91 atoms): 1,090 to 2,353 s each on 32 vCPUs (AMD EPYC, Intel Xeon).", "r²SCAN+rVV10 search for saddles and their ends in the DFT code, with the learned potential PET-MAD choosing the steps, 2 runs (91 atoms): 2,021 to 10,664 s each on 32 vCPUs (AMD EPYC, Intel Xeon).", "rev-vdW-DF2 single point, with a search for lower electronic states, 3 runs (64 to 91 atoms): 283 to 1,073 s each on 16 vCPUs (AMD EPYC, Intel Xeon).", "optB88-vdW single point, with a search for lower electronic states, 3 runs (64 to 91 atoms): 341 to 376 s each on 16 vCPUs (AMD EPYC).", "RPBE single point, with a search for lower electronic states, 3 runs (64 to 91 atoms): 290 to 589 s each on 16 vCPUs (AMD EPYC, Intel Xeon).", "rev-vdW-DF2 single point of a molecule in the DFT code, with a search for lower electronic states (27 atoms): 28 s on 16 vCPUs (AMD EPYC).", "optB88-vdW single point of a molecule in the DFT code, with a search for lower electronic states (27 atoms): 27 s on 16 vCPUs (AMD EPYC).", "RPBE single point of a molecule in the DFT code, with a search for lower electronic states (27 atoms): 16 s on 16 vCPUs (AMD EPYC).", "rev-vdW-DF2 single points on 4 structures in the DFT code, with a search for lower electronic states (91 atoms): 3,658 s on 16 vCPUs (Intel Xeon).", "optB88-vdW single points on 4 structures in the DFT code, with a search for lower electronic states (91 atoms): 1,439 s on 16 vCPUs (AMD EPYC).", "RPBE single points on 4 structures in the DFT code, with a search for lower electronic states (91 atoms): 1,861 s on 16 vCPUs (AMD EPYC).", "rev-vdW-DF2 single points on 3 structures in the DFT code, with a search for lower electronic states (91 atoms): 2,282 s on 16 vCPUs (Intel Xeon).", "optB88-vdW single points on 3 structures in the DFT code, with a search for lower electronic states (91 atoms): 2,254 s on 16 vCPUs (Intel Xeon).", "RPBE single points on 3 structures in the DFT code, with a search for lower electronic states (91 atoms): 1,837 s on 16 vCPUs (Intel Xeon).", "r²SCAN+rVV10 force constants by finite differences in the DFT code, 19 runs (27 to 91 atoms): 1,342 to 6,038 s each on 16 vCPUs (AMD EPYC, Intel Xeon)."]}